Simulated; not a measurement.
{"formula": "CaWO4", "space_group": "Cmc2_1", "property": "piezoelectric response", "method": {"name": "r²SCAN, from the Berry phases and stresses of strained cells, the Born charges and the vibrations at Γ, at 0 K", "program": "dft", "known_error": "In our tests of r²SCAN on three crystals like wurtzite, d₃₃ was 2 to 20% from the measured one, and a soft crystal's coefficients, or those whose electrons' and atoms' parts largely cancel, can be much further off."}, "notes": ["The values leave out spin–orbit coupling.", "The remaining notes are on the crystal's structure and ground state.", "The gap in r²SCAN is typically 20 to 30% too narrow, by our tests."], "caution": "Some of these results are doubtful; see the notes after them.", "structure": {"cell": {"a": 3.822, "b": 14.762, "c": 5.465}, "sites": [["Ca", "4a", 0, 0.1806, 0], ["W", "4a", 0, 0.4105, 0.0505], ["O", "4a", 0, 0.0865, 0.5879], ["O", "4a", 0, 0.3059, 0.2566], ["O", "4a", 0, 0.3418, 0.7792], ["O", "4a", 0, 0.4785, 0.389]], "relaxed_in": "r²SCAN", "starting_structure": "a calculated one from the Alexandria database"}, "values": {"largest_longitudinal_e_C_per_m2": null, "largest_longitudinal_d_pC_per_N": null, "largest_shear_d_pC_per_N": null, "size_of_hydrostatic_d_pC_per_N": null, "largest_longitudinal_g_mV_m_per_N": null, "largest_thickness_coupling_k2_percent": null, "largest_shear_thickness_coupling_k2_percent": null, "largest_clamped_film_e31f_C_per_m2": null, "largest_harvesting_figure_GPa": null, "e_C_per_m2": null, "d_pC_per_N": null}, "ground_state": {"method": "r²SCAN", "program": "dft", "energy_above_hull_meV_per_atom": 102, "magnetic_order": "none"}, "notes_on_the_results": {"notes": ["No reliable coefficients were found. A vibration at Γ is imaginary, at 151i cm⁻¹, so in r²SCAN the crystal would distort, unless zero-point motion or heat holds it. The response to a strain is given only at a minimum. That vibration's kinetic energy is 61% O and 32% W. Moving the atoms along the vibration at 151i cm⁻¹ would lower the space group to Cc.", "The remaining notes are on the crystal's structure and ground state.", "The crystal lies 102 meV per atom above another structure of this formula, a measured one (COD 9009627) in space group I4_1/a."]}, "run_times": {"this_property": ["r²SCAN DFPT Γ-point phonons, permittivity and Born charges with their ground state (12 atoms, 60 k-points, 200-point k-mesh for the density and further k-points of its own for the field's response): 63 s on 16 vCPUs (Intel Xeon)."]}}